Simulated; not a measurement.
{"formula": "FeP4", "space_group": "P2_1/c", "property": "point defect", "of": {"defect": "interstitial H"}, "method": {"name": "HSE06 supercell at one k-point, with the atoms held where r²SCAN left them after a search in PBEsol, and corrected for its size", "program": "VASP 6.6.1, with our DFT code for the band gap and the permittivities, our DFT code for the step to the valence-band top, and pydefect 0.10.1 for the correction", "known_error": "Hydrogen's levels were 0.09 eV from measured ones on average in eight semiconductors. Any check of this hybrid's levels against measurement, here or in the notes, used r²SCAN's step from the supercell's highest filled level to the valence-band top. None was repeated with the hybrid's own step, which is used here. That step is calculated in our DFT code, and is taken to be the same in VASP."}, "notes": ["Charges from +1 to −1 were calculated, in a supercell of 120 atoms whose images lie 10.4 Å apart. There, at one mean-value k-point, away from Γ, VASP relaxed 13 defect structures with PBEsol, and then, with r²SCAN, the best at each charge that the defect held. A relaxation stops, often at its first step in the second functional, once it is predicted to gain under 4 meV more in the first or 8 meV in the second, and that gain is counted. One that runs out of steps may have up to 50 meV left. The size correction (after Kumagai and Oba) uses a static permittivity of 19 to 21 by axis.", "Only its likeliest places were calculated, so a lower one may have been missed. Only the nearest neighbours are listed, so longer bonds may be left out.", "HSE06 may make the gap of a non-magnetic compound of Fe far too wide, as it does pyrite's by over 1 eV, so levels may lie nearer one edge or both than is given.", "The remaining notes are on the crystal's structure and ground state.", "A real form can lie above another if it is made at high pressure or temperature. DFT can also misrank two forms, as r²SCAN puts rutile above anatase, and hcp Co above bcc.", "r²SCAN puts the magnetic metals Cr, Fe and Co too low in energy beside many of their compounds, so one that has been made can seem unstable, most of all where that element is among its competing phases.", "The gap in r²SCAN is typically 20 to 30% too narrow, by our tests."], "caution": "The crystal's structure or ground state is in some doubt; see the notes after the results.", "values": {"host_band_gap_eV": 2.04, "stable_charges": [1, -1], "transition_levels": [{"charges": "+1/-1", "above_valence_band_eV": 1.35, "below_conduction_band_eV": 0.7}]}, "structure": {"cell": {"a": 4.615, "b": 13.641, "c": 6.997, "beta": 101.57}, "sites": [["Fe", "2a", 0, 0, 0], ["Fe", "4e", 0.1426, 0.1695, 0.3812], ["P", "4e", 0.0725, 0.7249, 0.8644], ["P", "4e", 0.1961, 0.5535, 0.2506], ["P", "4e", 0.2636, 0.6129, 0.6953], ["P", "4e", 0.3455, 0.1072, 0.1465], ["P", "4e", 0.3686, 0.056, 0.5706], ["P", "4e", 0.4927, 0.2195, 0.9686]], "relaxed_in": "r²SCAN", "starting_structure": "a calculated one from the Materials Project"}, "ground_state": {"method": "r²SCAN", "program": "our DFT code", "energy_above_hull_meV_per_atom": 6, "magnetic_order": "none"}, "notes_on_the_results": {"notes": ["VASP then ran HSE06 on three of the defect's structures and on the perfect cell, with the atoms held. Those are the states that were stable in r²SCAN or might become so, and the hybrid hasn't tested any other charge. The valence-band top is the perfect cell's highest level, moved by HSE06's own step from its k-point to the true top, and the gap of 2.0 eV is HSE06's by our DFT code. The step from the perfect cell's highest filled level to the valence-band top is 0.20 eV, by two HSE06 runs in our DFT code on r²SCAN's structures: the perfect supercell at its one k-point, and the crystal's own cell on a k-mesh. Having only one k-point shifts that level, usually downwards through the exact exchange, and counting the step from it cancels that error.", "As the Fermi level rises through the gap, the defect's charge goes from +1 to −1. (+1/−1) lies 1.35 eV above the valence-band top and 0.70 eV below the conduction-band bottom. It takes more than one electron at once (negative U), and there the charge 0 lies 0.19 eV higher.", "Counting from the valence-band top, the study from r²SCAN's energies, in the same gap, has (+1/−1) at 1.42 eV.", "At a charge of +1, it has 1 Fe at 1.51 Å and 1 P at 1.66 Å. At a charge of −1, it has 1 P at 1.45 Å.", "The remaining notes are on the crystal's structure and ground state.", "The crystal lies 6 meV per atom above another structure of this formula, a measured one (COD 1539808) in space group C2/c."]}, "run_times": {"this_property": ["Our DFT code, r²SCAN single point (30 atoms, 20 k-points): 12 s on 4 vCPUs (Intel Xeon 6975P-C).", "Our DFT code, HSE06 single point with band energies (30 atoms, 36 k-points, bands at 7 k-points): 5.0 min on 32 vCPUs (AMD EPYC).", "Our DFT code, r²SCAN single point with band energies (30 atoms, 56 k-points, bands at 4 k-points): 18 s on 4 vCPUs (AMD EPYC).", "Our DFT code, r²SCAN DFPT Γ-point phonons, permittivity and Born charges with their ground state (30 atoms, 56 k-points, further k-points of its own for the field's response): 2.9 min on 16 vCPUs (AMD EPYC).", "pydefect, finite-size charge corrections, 15 runs: 2 to 3 s each on 4 vCPUs (AMD EPYC), summing to 41 s.", "Our DFT code, HSE06 single point of the perfect supercell for the step to the valence-band top (120 atoms, 1 k-point): 80 s on 16 vCPUs (Intel Xeon).", "Our DFT code, HSE06 single point with band edges for the step to the valence-band top (30 atoms, 48 k-points): 1.9 min on 16 vCPUs (Intel Xeon).", "Its runs, timed or not, include those on the perfect crystal, and the semilocal search for the defect's structures."]}}